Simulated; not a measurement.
{"formula": "Nd2RhSi3", "space_group": "P6/mmm", "property": "phonon spectrum", "method": {"name": "harmonic phonons by finite displacements in r²SCAN", "program": "Our DFT code for the forces and phonopy 4.13 for the interpolation, with our own scripts for the force constants and sums", "known_error": "In our tests on crystals that r²SCAN makes metals without moments, the entropy at 298 K was typically 2% from the measured one and at worst 13% too low (13 crystals), the highest optical frequency at Γ, without any longitudinal shift, typically 4% and at worst 14% (14), and the zone's boundary wasn't tested."}, "notes": ["The force constants are from frozen waves at 6 distinct wavevectors, on a superlattice that is at least 16 Å across.", "The electrons are smeared by 0.15 eV, which weakens any anomaly that comes from the Fermi surface.", "The sums over the modes are given whether or not the crystal survives to each temperature, and leave out anharmonicity, thermal expansion and the electrons' part.", "The sums also lack the part of the 4f electrons that are held in the core.", "The k-points can move a metal's low modes far: in our tests a denser mesh raised one by half in one metal, and made a large imaginary one real in another.", "An instability that the Fermi surface causes between the calculated wavevectors could be missed, as could a weak one to a uniform strain.", "The Debye temperature is that of a Debye spectrum with the same mean frequency, and can lie far from the usual one, which rests on the sound waves.", "The dispersion's lines are in the reciprocal axes of the conventional cell, and run from Γ up to the wave that doubles the primitive cell. A point with * is interpolated, which is least sure for the lowest branches, and can make a real mode imaginary.", "Our tests of these vibrations against measurement had no crystal with a partly filled 4f shell in the core.", "The remaining notes are on the crystal's structure and ground state.", "Nd is calculated as trivalent, with its 4f electrons held in the core, so their moment and levels are left out. Its PAW file is pslibrary's, regenerated with an added f projector that was set by agreement with VASP."], "values": {"has_imaginary_modes": false, "highest_frequency_cm-1": 434, "optical_frequencies_at_gamma_cm-1": [88, 89, 89, 96, 96, 102, 113, 116, 116, 116, 127, 132, 132, 137, 137, 189, 196, 196, 202, 202, 207, 234, 264, 264, 303, 303, 351, 386, 399, 399, 415, 415, 425], "frequencies_at_zone_boundary_cm-1": {"M": [65, 66, 68, 70, 94, 96, 97, 102, 103, 108, 108, 112, 113, 113, 124, 148, 149, 151, 186, 187, 194, 214, 218, 218, 230, 246, 255, 297, 304, 332, 386, 395, 398, 416, 426, 432], "A": [66, 76, 76, 102, 102, 103, 108, 108, 108, 113, 113, 113, 113, 114, 121, 136, 136, 137, 188, 210, 211, 211, 225, 225, 226, 258, 258, 297, 297, 341, 383, 392, 392, 416, 416, 420], "L": [74, 76, 78, 98, 103, 104, 106, 109, 112, 114, 115, 116, 117, 123, 123, 137, 144, 155, 187, 213, 214, 218, 221, 226, 226, 253, 253, 300, 301, 328, 380, 392, 393, 416, 424, 428]}, "dispersion_cm-1": {"(ζ, 0, 0)": {"ζ = 0": [0, 0, 0, 88, 89, 89, 96, 96, 102, 113, 116, 116, 116, 127, 131, 131, 137, 137, 189, 196, 196, 202, 202, 207, 234, 264, 264, 303, 303, 351, 386, 399, 399, 415, 415, 425], "ζ = 1/4*": [34, 40, 65, 84, 85, 95, 97, 99, 100, 109, 112, 114, 114, 122, 127, 135, 144, 147, 189, 189, 193, 210, 210, 212, 233, 256, 260, 301, 304, 341, 386, 396, 398, 415, 421, 429], "ζ = 1/2": [65, 66, 68, 70, 94, 96, 97, 102, 103, 108, 108, 112, 113, 113, 124, 148, 149, 151, 186, 187, 194, 214, 218, 218, 230, 246, 255, 297, 304, 332, 386, 395, 398, 416, 426, 432]}, "(ζ, ζ, 0)": {"ζ = 0": [0, 0, 0, 88, 89, 89, 96, 96, 102, 113, 116, 116, 116, 127, 131, 131, 137, 137, 189, 196, 196, 202, 202, 207, 234, 264, 264, 303, 303, 351, 386, 399, 399, 415, 415, 425], "ζ = 1/3*": [71, 71, 71, 84, 84, 85, 101, 101, 107, 107, 107, 110, 110, 115, 137, 144, 144, 154, 187, 187, 194, 212, 219, 226, 226, 249, 249, 300, 300, 331, 385, 396, 396, 422, 422, 434], "ζ = 1/2": [65, 66, 68, 70, 94, 96, 97, 102, 103, 108, 108, 112, 113, 113, 124, 148, 149, 151, 186, 187, 194, 214, 218, 218, 230, 246, 255, 297, 304, 332, 386, 395, 398, 416, 426, 432]}, "(0, 0, ζ)": {"ζ = 0": [0, 0, 0, 88, 89, 89, 96, 96, 102, 113, 116, 116, 116, 127, 131, 131, 137, 137, 189, 196, 196, 202, 202, 207, 234, 264, 264, 303, 303, 351, 386, 399, 399, 415, 415, 425], "ζ = 1/4": [54, 54, 78, 83, 91, 91, 105, 106, 106, 106, 109, 109, 114, 126, 132, 132, 134, 134, 188, 209, 209, 209, 220, 220, 222, 261, 261, 300, 300, 346, 384, 396, 396, 415, 415, 423], "ζ = 1/2": [66, 76, 76, 102, 102, 103, 108, 108, 108, 113, 113, 113, 113, 114, 121, 136, 136, 137, 188, 210, 211, 211, 225, 225, 226, 258, 258, 297, 297, 341, 383, 392, 392, 416, 416, 420]}}, "density_of_states": {"bin_width_cm-1": 25, "percent_of_modes": [0, 1, 5, 11, 23, 9, 1, 5, 12, 3, 5, 2, 3, 3, 0, 8, 6, 3]}, "mean_frequency_cm-1": 202, "mean_frequency_by_element_cm-1": {"Nd": 106, "Rh": 140, "Si": 287}, "debye_temperature_of_the_mean_frequency_K": 388, "widest_gap_cm-1": 33, "branch_groups": [{"branches": 18, "range_cm-1": [0, 159], "kinetic_energy_percent": {"Nd": 64, "Rh": 29}}, {"branches": 7, "range_cm-1": [186, 234], "kinetic_energy_percent": {"Si": 95}}, {"branches": 2, "range_cm-1": [246, 264], "kinetic_energy_percent": {"Si": 85, "Rh": 11}}, {"branches": 2, "range_cm-1": [297, 304], "kinetic_energy_percent": {"Si": 87, "Rh": 12}}, {"branches": 1, "range_cm-1": [327, 351], "kinetic_energy_percent": {"Si": 92}}, {"branches": 3, "range_cm-1": [379, 399], "kinetic_energy_percent": {"Si": 95}}, {"branches": 3, "range_cm-1": [415, 434], "kinetic_energy_percent": {"Si": 99}}], "zero_point_energy_meV_per_atom": 37.6, "vibrational_free_energy_meV_per_atom": {"50 K": 37, "100 K": 34, "200 K": 17, "298 K": -10, "600 K": -135, "1000 K": -360}, "vibrational_entropy_J_per_K_mol_atoms": {"50 K": 3.0, "100 K": 10.1, "200 K": 22.2, "298 K": 30.8, "600 K": 47.3, "1000 K": 59.9}, "isochoric_heat_capacity_J_per_K_mol_atoms": {"50 K": 6.6, "100 K": 14.0, "200 K": 20.4, "298 K": 22.6, "600 K": 24.3, "1000 K": 24.7}, "isochoric_specific_heat_at_298_K_J_per_g_K": 0.285, "mean_on_site_force_constant_N_per_m": {"Nd": 105, "Rh": 147, "Si": 152}, "rms_displacement_along_one_axis_at_298_K_Å": {"Nd": 0.076, "Rh": 0.077, "Si": 0.077}, "rms_displacement_along_one_axis_at_0_K_Å": {"Nd": 0.035, "Rh": 0.037, "Si": 0.049}, "rms_displacement_by_axis_at_298_K_Å": {"Nd": {"c": 0.073, "perpendicular to c": 0.078}, "Rh": {"c": 0.097, "perpendicular to c": 0.065}, "Si": {"c": 0.091, "perpendicular to c": 0.068}}}, "structure": {"cell": {"a": 8.221, "c": 4.237}, "sites": [["Nd", "1a", 0, 0, 0], ["Nd", "3f", 0.5, 0, 0], ["Rh", "2d", "1/3", "2/3", 0.5], ["Si", "6m", 0.1673, 0.3346, 0.5]], "relaxed_in": "r²SCAN", "starting_structure": "a calculated one from the Materials Project"}, "ground_state": {"method": "r²SCAN", "program": "our DFT code", "energy_above_hull_meV_per_atom": 0, "magnetic_order_without_4f_moments": "none"}, "notes_on_the_results": {"notes": ["The zone's boundary is listed only where a wave doubles the cell. The softest mode there has 61% of its kinetic energy on Nd, 25% on Rh and 14% on Si, and moves the atoms mostly along c. Nd moves furthest.", "The remaining notes are on the crystal's structure and ground state.", "The crystal's relaxation began in space group P6_3/mmc with 24 atoms in the primitive cell, and ended within 0.03 Å of the higher symmetry of space group P6/mmm."]}, "run_times": {"this_property": ["Our DFT code, r²SCAN single point (12 atoms, 432 k-points): 19 s on 4 vCPUs (AMD EPYC).", "Our DFT code, r²SCAN single point, 32 runs: from 35 s (12 atoms, 432 k-points) to 10 min (48 atoms, 108 k-points) on 16 vCPUs, summing to 1.7 h.", "phonopy, phonon spectrum and thermal properties from given force constants (12 atoms): 2 s on 4 vCPUs (Intel Xeon).", "phonopy, phonon density of states from given force constants (12 atoms): 2 s on 4 vCPUs (Intel Xeon).", "phonopy, phonon dispersion from given force constants (12 atoms): 1 s on 4 vCPUs (Intel Xeon).", "Together these used 27 vCPU-hours."]}}